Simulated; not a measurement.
{"formula": "Ga3AlO6", "space_group": "R-3", "property": "point defect", "of": {"defect": "O vacancy", "site": ["O", "18f", 0.0109, 0.6955, 0.1246]}, "method": {"name": "HSE06 supercell at one k-point, with the atoms relaxed from where r²SCAN left them after a search in PBEsol, and corrected for its size, with r²SCAN's changes of energy in a larger supercell of 220 atoms", "program": "VASP 6.6.1, with our DFT code for the band gap and the permittivities, and pydefect 0.10.1 for the correction", "known_error": "Seven anion vacancies' levels were 0.5 eV from measured ones on average; those tests had no larger supercell and no relaxation in the hybrid."}, "notes": ["An element's sites are numbered in the order in which the structure lists them.", "The remaining notes are on the crystal's structure and ground state.", "The gap in r²SCAN is typically 20 to 30% too narrow, by our tests."], "caution": "Some of these results are doubtful; see the notes after them.", "structure": {"cell": {"a": 4.929, "c": 26.675}, "sites": [["Ga", "6c", 0, 0, 0.0737], ["Ga", "6c", 0, 0, 0.1784], ["Ga", "6c", 0, 0, 0.3213], ["Al", "6c", 0, 0, 0.4258], ["O", "18f", 0.001, 0.2994, 0.3759], ["O", "18f", 0.0109, 0.6955, 0.1246]], "relaxed_in": "r²SCAN", "starting_structure": "an ordered model of a disordered alloy, made by putting other elements into a structure from the Materials Project or the Crystallography Open Database and relaxing it with the learned potential PET-OMat"}, "values": {"host_band_gap_eV": 5.29, "stable_charges": [2, 0], "further_charges_may_be_stable": true, "transition_levels": [{"charges": "+2/0", "above_valence_band_eV": 3.34, "below_conduction_band_eV": 1.95}]}, "ground_state": {"method": "r²SCAN", "program": "our DFT code", "energy_above_hull_meV_per_atom": 21, "magnetic_order": "none"}, "notes_on_the_results": {"notes": ["Charges from +2 to 0 were calculated, in a supercell of 80 atoms whose images lie 9.9 Å apart. There, at one mean-value k-point, away from Γ, VASP relaxed 16 defect structures with PBEsol, and then, with r²SCAN, the best at each charge that the defect held. A relaxation stops, often at its first step in the second functional, once it is predicted to gain under 4 meV more in the first or 8 meV in the second, and that gain is counted. One that runs out of steps may have up to 50 meV left. The size correction (after Kumagai and Oba) uses a static permittivity of 11.5 to 16.3 by axis. Each of two sites of O had its own search through the charges. The numbers here are for the site O2, on which the defect costs least in r²SCAN, to within 0.1 eV, in mid-gap.", "VASP then relaxed the perfect cell and three of the defect's structures in HSE06, on the same lattice. The perfect cell's atoms hardly moved. The valence-band top is the perfect cell's highest level, moved by r²SCAN's step from its k-point to the true top. The gap of 5.29 eV is HSE06's by our DFT code on r²SCAN's structure, plus the 0.01 eV by which relaxing widened it at the cell's k-point.", "With r²SCAN, VASP also relaxed the states that are stable or nearly so in a larger supercell, of 220 atoms whose images lie 13.0 Å apart, and corrected them likewise. That changed their energies by +0.04 eV at +2, −0.02 eV at +1 and −0.03 eV at 0. HSE06 wasn't run in that cell, and its energies at those charges are given the same changes.", "As the Fermi level rises through the gap, the defect's charge goes from +2 to 0. (+2/0) lies 3.34 eV above the valence-band top and 1.95 eV below the conduction-band bottom. It takes more than one electron at once, but there the charge +1 lies 0.08 eV higher, so near that a negative U isn't shown. No negative state was found to be stable in the gap.", "Counting from the valence-band top, the study from r²SCAN's energies, in HSE06's gap of 5.28 eV on r²SCAN's structure, has (+2/0) at 3.32 eV.", "At a charge of +2, its nearest Al (at first 1.88 Å away) moves about 0.35 Å outwards, and its 3 nearest Ga (at first 1.92 to 2.10 Å away) move about 0.2 Å outwards. At a charge of 0, its nearest Al (at first 1.88 Å away) moves about 0.1 Å outwards, and its 3 nearest Ga (at first 1.92 to 2.10 Å away) move by up to 0.1 Å outwards and 0.5 Å inwards.", "The defect's own relaxation in HSE06 gained 0.01 eV at +2, 0.02 eV at +1 and 0.01 eV at 0.", "The following capture's numbers are only for information, and aren't settled, since one of its two states isn't counted as stable. At a charge of 0 the defect can capture a hole from the valence-band top, which frees 3.26 eV. The atoms then move, by 4.9 amu^½ Å in mass-weighted distance, and give 1.64 eV to phonons, so the emission peaks at 1.61 eV. Of that relaxation, 0.42 eV is the correction for the cell's size, mostly for the ions' polarisation beyond it. The motion and its forces are only those within the cell. By the forces that set off that motion, the phonons' mean energy is 48 meV, and so the Huang–Rhys factor is 34. That makes the band 0.66 eV wide at half its height in the cold, and 0.77 eV at 300 K. The two states' parabolas cross 0.40 eV up, which is the classical barrier to capture without light. Any error in HSE06's gap passes into these energies. This capture is at the level (+1/0), 3.26 eV above the valence-band top and 2.03 eV below the conduction-band bottom. That isn't among the levels above, since the state at a charge of +1 misses being stable by 0.08 eV where it comes nearest. In that state, with one unpaired electron and 30% of the atoms' spin on one Ga, its nearest Al (at first 1.88 Å away) moves about 0.2 Å outwards, and its 3 nearest Ga (at first 1.92 to 2.10 Å away) move about 0.1 Å outwards.", "No run was made at a negative charge, since the search stops where PBEsol shows no level of the defect's own for more electrons, so such a state isn't ruled out.", "The levels on the other site are only for information, and are from r²SCAN's energies in the first supercell, counted from HSE06's valence-band top. On O1 it costs 0.15 eV more in mid-gap, and has (+2/0) at 3.09 eV. Another site is within 0.1 eV of the cheapest somewhere in the gap, and its donor and deepest levels may differ from the reported site's by over 0.25 eV, so the real crystal may have both sites' levels.", "HSE06 often makes so wide a gap too narrow, by a few tenths of an eV or, in the widest, by over 2 eV, so levels may lie further from one edge or both than is given, and one just inside the true gap may be missed."]}, "run_times": {"this_property": ["Our DFT code, r²SCAN single point (20 atoms, 50 k-points): 4 s on 4 vCPUs (AMD EPYC).", "Our DFT code, HSE06 single point with band energies (20 atoms, 32 k-points, bands at 2 k-points): 32 s on 16 vCPUs (AMD EPYC).", "Our DFT code, r²SCAN single point with band energies (20 atoms, 108 k-points, bands at 4 k-points): 10 s on 4 vCPUs (AMD EPYC).", "Our DFT code, r²SCAN DFPT Γ-point phonons, permittivity and Born charges with their ground state (20 atoms, 50 k-points, further k-points of its own for the field's response): 22 s on 16 vCPUs (AMD EPYC).", "pydefect, finite-size charge corrections, 24 runs: 2 to 4 s each on 4 vCPUs, summing to 69 s.", "Its runs, timed or not, include those on the perfect crystal, and the semilocal search for the defect's structures."]}}